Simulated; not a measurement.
{"step": "MoF5* + Al* → MoF4* + AlF*", "covered_by": "Al*, 16 in the cell, or 14.3 a nm²", "face": "Mo(110)", "about": "Part of a network of reactions for the thermal atomic layer deposition of Mo on itself. The slab was cut from the crystal at rev-vdW-DF2's lattice (a = 3.149 Å), and is 6.7 Å thick, with its lowest 50% of atoms held. In rev-vdW-DF2's tests of this slab with Cl, CO and an adatom, a finer k-mesh than the energies' moved an energy of adsorption by up to 0.03 eV (1.5%), a wider cell (where the site was the same) by 0.02 eV (0.8%), and more held layers by 0.02 eV (0.9%), where the percentages are of those energies' mean size. ", "method": "Plane-wave PAW DFT in our DFT code. rev-vdW-DF2 made the structures and vibrations, from starts that learned potentials proposed, and r²SCAN+rVV10, optB88-vdW and RPBE are single points on those structures. optB88-vdW is close kin to rev-vdW-DF2, so their agreement shows little. RPBE has no dispersion, so it binds large fragments too weakly, to the slab and to each other. A star marks what is adsorbed. Energies are electronic, with no zero-point energy unless they say so. PET-MAD ran with D3 dispersion. The slab is Mo64, with its lowest 32 atoms held, in a cell of 1.12 nm² by 25 Å, with a dipole correction. Its k-mesh is 2×2 shifted for structures and 3×3 for energies, which are extrapolated from a Gaussian smearing of 0.2 eV. Each energy had a search for lower electronic states. rev-vdW-DF2's also tested for a magnet, and the other methods have spin only where it found one. In a bond or a structure the slab's atoms are marked (s) and the layer's (l), and z is from the slab's highest atom under the layer alone. Atoms count as bonded within 1.22 times the sum of their covalent radii plus 0.1 Å, and hollows of different stacking aren't told apart. Wavenumbers are with the slab held still, so by the reduced mass the stretch of a bond to one of its atoms is too low, by up to about half where that atom is much the lighter. The layer is held still too, so the stretch of a heavy atom's bond to one of its light atoms can be several times too low. The layer serves as the surface. Its atoms stay near their places in the lowest arrangement found in which all touch the slab, and none of the slab's moves by over about 1.8 Å. Each energy is taken against that layer alone. Whatever the equation names is added to the whole layer. Whether such a layer would form, or last at a process's temperature, isn't tested here. Each reactant and product is at its lowest found, in a cell of its own with the whole layer.", "the_layer_alone_in_rev-vdW-DF2": {"copies_by_their_bonds": {"Al to 3 Mo": 16}, "contacts_of_bonding_length_between_copies": {"Al–Al": 48}}, "search": "The learned potential PET-MAD began 18 scans and 40 guesses with the bonds half made, and refined the lowest. DFT tried 2 of its lowest paths, and a lower one may exist. Moves between sites are taken to be faster than the step.", "known_errors": ["Against 15 barriers of small molecules on Ru, Rh, Ir and NiAl, derived from measurements (three are those of functionals that match molecular beams, one of them RPBE), the mean absolute error was 0.41 eV (46% of the mean size) in rev-vdW-DF2, 0.50 (55%) in r²SCAN+rVV10, 0.35 (39%) in optB88-vdW and 0.16 (18%) in RPBE. On average rev-vdW-DF2 put the 7 from the gas 0.56 eV (77%) too low, the 5 splittings on the surface 0.29 eV (31%) too low and the 3 recombinations 0.28 eV (22%) too high. In rev-vdW-DF2, 29 differences between them of over 0.2 eV (0.87 on average) were 58% off, and 86% had the right sign. So rev-vdW-DF2 missed our pass mark (0.2 eV and 25%, with differences under 50% off and 85% right in sign). RPBE met it. Trends between faces are barely tested. No measured case had a halogen, a precursor or a large ligand, or was on Mo or a silicide.", "In all 26 whole reactions that were checked against tabulated enthalpies (of metal halides, carbonyls and RuO₄), all four methods put the way from the gaseous precursor to the film too far uphill, by a mean 1.6 to 1.9 eV a molecule (47% to 57% of the mean size). Their spread doesn't show this error, and how it's shared among the steps is unknown.", "That check is of clean faces. Among spectators only two values were checked, water's binding among O on Ru and CO's barrier to burning among O on Rh (with 0.44 of a layer, against the measured 0.5), and the mean absolute error was 0.18 eV (20% of the mean size) in rev-vdW-DF2, 0.33 (37%) in r²SCAN+rVV10, 0.18 (21%) in optB88-vdW and 0.27 (30%) in RPBE. These are too few for a pass.", "A lower arrangement may exist. A fragment that is no step's reactant has seldom had such a start.", "Of 161 random states and tops on covered faces, a search twice as long from another seed found one lower by over 0.1 eV for 29 (18%), by 1.12 eV at most, and only a higher one for 25. It found one for 1 of the 2 that had none.", "In 14 random cases with no spin in the narrower cells, VASP's r²SCAN+rVV10 gave the saddles' heights over their two ends within 0.008 eV of this program's on average (1.0% of their mean size), and 0.04 eV at worst."], "outcome": "The top is a saddle that was converged on DFT's forces, with a negative curvature along its mode. DFT relaxations from its two sides gave the structures before and after it. Those could stop at 0.05 eV/Å, so either may be a shelf and no true minimum.", "top_above_the_reactants_eV": {"covered": {"rev-vdW-DF2": 0.52, "r²SCAN+rVV10": 0.74, "optB88-vdW": 0.53, "RPBE": 0.46, "range": "0.28 eV, 50% of their mean size (0.22 eV without RPBE)"}}, "rates": {"about": "By transition-state theory, at kT/h over the highest in free energy of the top and the two sides, with no tunnelling, diffusion or count of equivalent paths. Where two fragments meet, a constant is per site, and is to be multiplied by both coverages. The adsorbate's atoms vibrate harmonically on a rigid slab, with imaginary modes and those under 50 cm⁻¹ raised to that, which understates the entropy of what is loosely bound. They leave out the layer's own vibrations and the entropy of its arrangements. The products apart have no energy here, so no rise to them is counted.", "°C": [200, 300, 400], "forward": {"rev-vdW-DF2_zero_point_change_to_the_top_eV": -0.01, "rev-vdW-DF2_prefactor_over_the_top_at_300_°C_per_s": "1.5e+13", "log10_rate_constant_per_s": {"rev-vdW-DF2": [7.7, 8.7, 9.4], "r²SCAN+rVV10": [5.4, 6.8, 7.7], "optB88-vdW": [7.6, 8.6, 9.3], "RPBE": [8.3, 9.2, 9.8], "range": [2.9, 2.4, 2.1], "range_without_RPBE": [2.3, 1.9, 1.7]}}}, "in_rev-vdW-DF2": {"apart": {"MoF5*": "Mo to 4 Al; F to 1 Al (×5)", "Al*": "Al to 4 Al"}, "along_the_path": {"before": {"eV_against_the_top_on_the_structures_mesh": -0.03, "parting_Mo1–F6_Å": 2.24, "forming_F6–Al7_Å": 2.96, "bonded": "Mo to 4 Al; F to 1 Al (×4); Al to 4 Al"}, "top": {"eV_against_the_top_on_the_structures_mesh": 0.0, "parting_Mo1–F6_Å": 2.56, "forming_F6–Al7_Å": 2.74, "bonded": "Mo to 4 Al; F to 1 Al (×4); Al to 4 Al"}, "after": {"eV_against_the_top_on_the_structures_mesh": -0.5, "parting_Mo1–F6_Å": 3.71, "forming_F6–Al7_Å": 1.89, "bonded": "Mo to 4 Al; F to 1 Al (×4); Al to 3 Al"}}, "at_the_top": {"bonds_to_the_slab_Å": {"Mo1–Al(l)": [2.43, 2.96, 3.0, 3.01], "F2–Al(l)": [1.83], "F4–Al(l)": [1.83], "F5–Al(l)": [1.8], "F6–Al(l)": [1.82], "Al7–Al(l)": [2.57, 2.71, 2.73, 2.74]}, "own_bonds_Å": {"Mo1–F2": 2.09, "Mo1–F3": 1.86, "Mo1–F4": 2.11, "Mo1–F5": 2.19, "Mo1–F6": 2.56}, "bader_charge_e": -3.06, "bader_charges_e": {"Mo1": 0.75, "F2": -0.84, "F3": -0.6, "F4": -0.84, "F5": -0.84, "F6": -0.9, "Al7": 0.21}, "work_function_eV": {"the_layer_alone": 4.59, "with_it": 4.7}, "wavenumbers_cm-1": "59i 58 68 100 107 148 164 181 191 210 220 231 264 295 335 365 375 388 410 421 622", "structure_Å": "Mo1 0.00 0.00 4.14; F2 -1.28 -1.64 3.92; F3 0.27 1.55 5.13; F4 1.27 -1.68 3.97; F5 -2.04 0.81 4.06; F6 2.49 0.58 3.94; Al7 4.64 2.26 4.11; Al(l) 1.54 -1.66 2.17; Al(l) 0.58 0.98 1.99; Al(l) -2.08 0.94 2.26; Al(l) -1.29 -1.80 2.10; Al(l) 3.28 0.71 2.32; Al(l) 2.94 3.50 2.35; Al(l) 5.78 3.64 2.25; Al(l) 5.95 0.82 2.23"}}, "notes": ["The equation's Al* is a further atom on the whole layer, which is often bound more weakly than the layer's own, and its coverage isn't the layer's. Handing the same piece to the layer's own atoms is another step, the plain splitting.", "The clean face's top is no saddle."], "doubts": ["Some of these results are doubtful; see the notes after them."], "notes_on_the_results": {"doubts": ["In rev-vdW-DF2 2 of 5 starts of MoF5* didn't stay as they were. The lowest of those became MoF4* + F*, 0.56 eV below the given state, which may be short-lived.", "On PET-MAD 99 of 112 starts of MoF5* broke up, so it may split as it lands. Its state is only the lowest that stayed whole.", "In rev-vdW-DF2 4 of 5 starts of MoF5* on the clean face didn't stay as they were. The lowest of those became MoF4* + F*, 0.76 eV below the given state, which may be short-lived.", "On PET-MAD 55 of 64 starts of MoF5* on the clean face broke up, so it may split as it lands. Its state is only the lowest that stayed whole."]}, "run_times": ["a search for a fragment's layers with the learned potential PET-MAD (82 atoms): 610 s on 16 vCPUs (AMD EPYC).", "anneals by molecular dynamics, and relaxations with a learned potential, and not DFT (80 atoms): 119 s on one shared H100.", "relaxations with a learned potential, and not DFT (80 atoms): 1 s on one shared H100.", "rev-vdW-DF2 relaxation of a slab in our DFT code, 3 runs (80 atoms): 33 to 64 s each on 16 vCPUs (AMD EPYC).", "rev-vdW-DF2 single point on a slab in our DFT code, with a search for lower electronic states, 4 runs (80 to 87 atoms): 21 to 386 s each on 16 vCPUs (AMD EPYC).", "a search for a fragment's poses with the learned potential PET-MAD (86 atoms): 1,146 s on 16 vCPUs (AMD EPYC).", "a search for a step's saddles with the learned potential PET-MAD (87 atoms): 2,289 s on 16 vCPUs (AMD EPYC).", "rev-vdW-DF2 search for a saddle and its ends in our DFT code, with the learned potential PET-MAD choosing the steps (87 atoms): 583 s on 16 vCPUs (AMD EPYC).", "r²SCAN+rVV10 single point on a slab in our DFT code, with a search for lower electronic states, 2 runs (80 to 87 atoms): 165 to 193 s each on 16 vCPUs (AMD EPYC).", "optB88-vdW single point on a slab in our DFT code, with a search for lower electronic states, 2 runs (80 to 87 atoms): 53 to 132 s each on 16 vCPUs (AMD EPYC, Intel Xeon).", "RPBE single point on a slab in our DFT code, with a search for lower electronic states, 2 runs (80 to 87 atoms): 33 to 50 s each on 16 vCPUs (AMD EPYC).", "rev-vdW-DF2 force constants of an adsorbate by finite differences in our DFT code, 2 runs (87 atoms): 490 to 580 s each on 16 vCPUs (AMD EPYC, Intel Xeon)."]}